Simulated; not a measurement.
{"formula": "Mg5FeCl12", "space_group": "C2/m", "property": "Bader charges", "method": {"name": "r²SCAN+U+rVV10 (U = 2.5 eV on Fe), with Bader's analysis of the density", "program": "our DFT code", "known_error": "In our tests on over 100 crystals, our DFT code's and VASP's mean charges of an element differed by 0.01 e in the median, and by about 0.3 e at most, in perchlorates, where our DFT code's match a calculation with all the electrons."}, "notes": ["Sites are numbered by element in the order of the structure's list, and are given only where an element's atoms differ by 0.05 e or more.", "A Bader charge is not an oxidation state: in a salt it's usually smaller, and in an alloy it also counts how the atoms share the space.", "Our own script averages the atoms' charges, and gives any maximum of the density on a bond between two like atoms of a non-metal or metalloid to those atoms.", "The remaining notes are on the crystal's structure and ground state.", "In our tests on five chlorides and bromides, the gap in r²SCAN with a U was up to 1.5 eV too narrow.", "r²SCAN+U+rVV10 can choose the wrong magnetic order, or give one to a crystal that really has none."], "caution": "The crystal's structure or ground state is in some doubt; see the notes after the results.", "values": {"mean_charges_e": {"Mg": 1.74, "Fe": 1.36, "Cl": -0.84}, "charges_of_unlike_sites_e": {"Cl1": -0.81, "Cl2": -0.87, "Cl3": -0.8, "Cl4": -0.87}, "mean_basin_volumes_Å3": {"Mg": 5.4, "Fe": 10.8, "Cl": 29.8}}, "structure": {"cell": {"a": 6.277, "b": 10.828, "c": 11.849, "beta": 79.83}, "sites": [["Mg", "2a", 0, 0, 0], ["Mg", "4g", 0, 0.3333, 0], ["Mg", "4h", 0, 0.1665, 0.5], ["Fe", "2d", 0, 0.5, 0.5], ["Cl", "4i", 0.1266, 0, 0.6175], ["Cl", "4i", 0.2941, 0, 0.1175], ["Cl", "8j", 0.1272, 0.3343, 0.6175], ["Cl", "8j", 0.2059, 0.1667, 0.8825]], "relaxed_in": "r²SCAN+U+rVV10 (U = 2.5 eV on Fe)", "starting_structure": "a guess, made by putting other elements into another crystal's structure, and relaxing or resizing it with learned potentials"}, "ground_state": {"method": "r²SCAN+U+rVV10", "program": "our DFT code", "energy_above_hull_meV_per_atom": 1, "magnetic_order": "ferromagnetic", "kind_of_order_is_decided_in_this_method": false}, "notes_on_the_results": {"notes": ["The remaining notes are on the crystal's structure and ground state.", "The magnetic order is undecided, since the lowest states are too close to rank with confidence.", "The gap depends on the order: in r²SCAN+U+rVV10 and on the same k-points, another state, with opposed spins and no net moment, has a gap that is 0.11 eV wider."]}, "run_times": {"this_property": ["Our DFT code, r²SCAN+U+rVV10 single point with Bader charges (18 atoms, 108 k-points, spin-polarised): 68 s on 16 vCPUs (Intel Xeon)."]}}